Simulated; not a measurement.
{"formula": "TlCeNiSe3", "space_group": "P2_1/m", "property": "orbital make-up of the electronic states", "method": {"name": "r²SCAN+rVV10, with Löwdin's projections of the states", "program": "our DFT code", "known_error": "In our tests on 61 crystals, our DFT code and VASP agreed within 0.05 eV on a centre and 1 point on a share nine times in ten, but another choice of orbitals often changes a share by 10 to 60% of itself, and typically moves a centre by 0.1 eV, or by 0.3 for an early metal's d and 0.7 for a metal's p."}, "notes": ["Our DFT code projects the states on free atoms' orbitals, made orthogonal by Löwdin's method, and our own script averages over energy, so counts and shares are approximate.", "A shell's centre is the mean energy of the middle 80% of its filled states, over all its element's atoms, and its marks are the means around their 10% and 90% points. Its count includes its share of the bonds, so a formally empty shell has one too.", "Energies are from the Fermi level, and states are counted down to −12 eV, or −17 for Tl 6s, Tl 6p, Ce 5d and Se 4p. A shell may have gaps between its marks, so its centre is a mean and needn't be a level. Weight in a distant band can pull a mark far out, and the centre too.", "Densities of states are of both spins, and are converged to about 5%, except beside narrow peaks and in dips. Those at the Fermi level are averaged over about 0.1 eV, so beside a steep edge they take in its tail.", "The rest of the states lies in shells that aren't named, such as most elements' outer s, or in no orbital, as between the atoms. Most metals' empty p shells aren't projected on, so their neighbours' counts and shares take in part of that weight.", "The d shell of Ce is wide enough to take in part of the neighbours' states, so its weight in the filled states and at the Fermi level can be too high.", "These states are calculated without spin–orbit coupling, which would split Ce 4f, Se 4p and Tl 6p.", "The remaining notes are on the crystal's structure and ground state.", "r²SCAN leaves the 4f electron of trivalent Ce at the Fermi level, which can make an insulator a metal. A partly filled 4f shell has several states in r²SCAN, and a calculation can end in one that is up to 0.1 eV per atom above the lowest.", "Without a U, r²SCAN+rVV10 can turn an insulating sulfide or selenide with moments into a metal, as r²SCAN did GaV₄S₈ in our tests, though most such metals had no gap in HSE06 either.", "r²SCAN+rVV10 can give a metal moments that are too large, or that the real one lacks, and can choose the wrong order."], "caution": "The crystal's structure or ground state is in some doubt; see the notes after the results.", "values": {"filled_shells": {"Tl 6s": {"electrons_per_atom": 1.9, "centre_eV": -4.77, "lower_mark_eV": -6.1, "upper_mark_eV": -1.5}, "Tl 6p": {"electrons_per_atom": 0.9, "centre_eV": null, "lower_mark_eV": null, "upper_mark_eV": -1.6}, "Ce 5d": {"electrons_per_atom": 2.0, "centre_eV": null, "lower_mark_eV": null, "upper_mark_eV": -1.4}, "Ce 4f": {"electrons_per_atom": 1.1, "centre_eV": -0.62, "lower_mark_eV": -2.2, "upper_mark_eV": 0.0}, "Ni 3d": {"electrons_per_atom": 8.6, "centre_eV": -2.3, "lower_mark_eV": -4.1, "upper_mark_eV": -0.7}, "Se 4p": {"electrons_per_atom": 4.5, "centre_eV": -2.73, "lower_mark_eV": -4.8, "upper_mark_eV": -1.1}}, "states_at_the_fermi_level_per_eV_per_atom": 0.73, "mean_states_per_eV_per_atom_in_ranges_from_the_fermi_level": {"−1.5 to 0 eV": 0.72, "−0.3 to 0 eV": 0.56, "0 to 0.3 eV": 0.34, "0 to 1.5 eV": 1.46}, "shares_at_the_fermi_level_percent": {"Ce 4f": 86, "Ni 3d": 9, "Se 4p": 4, "Ce 5d": 1, "the rest": 1}, "states_at_the_fermi_level_per_eV_per_atom_of_its_element": {"Tl 6s": 0.004, "Tl 6p": 0.01, "Ce 5d": 0.03, "Ce 4f": 3.77, "Ni 3d": 0.38, "Se 4p": 0.053}}, "structure": {"cell": {"a": 9.112, "b": 4.119, "c": 9.228, "beta": 105.29}, "sites": [["Tl", "2e", 0.1894, 0.25, 0.2206], ["Ce", "2e", 0.6743, 0.25, 0.1627], ["Ni", "2e", 0.0806, 0.25, 0.585], ["Se", "2e", 0.1089, 0.25, 0.8538], ["Se", "2e", 0.5511, 0.25, 0.8346], ["Se", "2e", 0.8116, 0.25, 0.4838]], "relaxed_in": "r²SCAN+rVV10", "starting_structure": "a calculated one from the Alexandria database"}, "ground_state": {"method": "r²SCAN+rVV10", "program": "our DFT code", "energy_above_hull_meV_per_atom": 86, "magnetic_order": "antiferromagnetic", "kind_of_order_is_decided_in_this_method": false}, "notes_on_the_results": {"notes": ["Part of Tl 6p lies far down, among the s bands, which pull its lower mark down to −12.8 eV, and can pull its centre too, which comes out at −4.66 eV, so neither is given as a value.", "Part of Ce 5d lies far down, among the s bands, which pull its lower mark down to −11.5 eV, and can pull its centre too, which comes out at −3.55 eV, so neither is given as a value.", "Within 1.5 eV of the Fermi level the density of states, per eV and atom and averaged over about 0.1 eV, is highest (3.47) at +1.25 eV. Within 1.5 eV of the Fermi level it is lowest (0.23) at +0.20 eV.", "The remaining notes are on the crystal's structure and ground state.", "The magnetic order is undecided, since the lowest states are too close to rank with confidence.", "The ground state leaves out spin–orbit coupling, which would change its few states at the Fermi level.", "A further run with spin–orbit coupling ended with markedly other moments than the ground state's, which may or may not be the coupling's doing."]}, "run_times": {"this_property": ["Our DFT code, r²SCAN+rVV10 single point with density of states, with its SCF unconverged (24 atoms, 108 k-points, 480-point k-mesh for the density of states, spin-polarised): 4.8 min on 16 vCPUs (AMD EPYC).", "Our DFT code, r²SCAN+rVV10 single point with density of states (24 atoms, 108 k-points, 480-point k-mesh for the density of states, spin-polarised): 19 min on 32 vCPUs (Intel Xeon).", "Together these used 11 vCPU-hours."]}}